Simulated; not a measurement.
{"formula": "Ta2Rh3Ir3", "space_group": "Pmmm", "property": "relaxed structure and formation energy", "method": {"name": "r²SCAN", "program": "dft", "known_error": "On alloys and other crystals with few anions or none in our tests, it missed measured formation enthalpies by 0.05 eV per atom and volumes by 1.5% on average. Its competing phases and elements may have used any of our builds. Put on one zero, their energies agreed within 0.13 meV per atom in nine of ten, but about one magnetic run in fifty ended in another state."}, "notes": ["A learned potential took the relaxation's first steps, and DFT finished it. No distortion of lower symmetry was looked for, except any that an order of spins or orbitals brings, so the crystal may be unstable against one.", "The values with spin–orbit coupling rest on a further run, with no atom moved. All the others leave it out.", "The hull is built from a list of measured and predicted phases of these elements, in the same method. Most of those were relaxed by a learned potential and then loosely by DFT, which in a few left the potential's cell as it was.", "In our tests the cohesive energies of 22 transition metals missed by 0.4 eV per atom on average, and a compound carries its elements' errors in proportion.", "The states at the Fermi level are averaged over about 0.1 eV.", "A label such as Rh1 counts that element's sites, in the structure's order.", "The formation energy is relative to bcc Ta, fcc Rh and fcc Ir.", "Our list of phases has no other structure of this formula, so none was compared."], "values": {"formation_energy_eV_per_atom": -0.706, "energy_above_hull_meV_per_atom": 0, "cohesive_energy_eV_per_atom": 7.41, "band_gap_eV": 0.0, "states_at_fermi_level_per_eV_per_atom": 0.36, "unenhanced_sommerfeld_coefficient_mJ_per_K2_per_mol_of_atoms": 0.84, "density_g_per_cm3": 17.71, "volume_Å3_per_atom": 14.62, "magnetic_order": "none", "formation_energy_with_spin_orbit_eV_per_atom": -0.708, "band_gap_with_spin_orbit_eV": 0.0, "states_at_fermi_level_with_spin_orbit_per_eV_per_atom": 0.36, "dimensions_of_bonding": 3, "is_polar": false, "nearest_neighbours_Å": {"Ta–Ir": 2.73, "Rh–Ir": 2.74, "Rh–Rh": 2.74}, "neighbours": {"Ta": "6 Ir (2 at 2.73, 2 at 2.74 and 2 at 2.75 Å) and 6 Rh (2 at 2.74 and 4 at 2.75 Å) [cuboctahedron]", "Rh1": "4 Rh at 2.74 Å, 4 Ta at 2.74 Å and 4 Ir at 2.75 Å [cuboctahedron]", "Rh2": "2 Rh at 2.74 Å, 6 Ir (4 at 2.74 and 2 at 2.75 Å) and 4 Ta at 2.75 Å [cuboctahedron]", "Ir1": "4 Ta at 2.73 Å and 8 Rh (4 at 2.74 and 4 at 2.75 Å) [cuboctahedron]", "Ir2": "4 Ta at 2.74 Å, 4 Rh at 2.75 Å and 4 Ir at 2.75 Å [cuboctahedron]", "Ir3": "4 Rh at 2.74 Å, 4 Ta at 2.75 Å and 4 Ir at 2.75 Å [cuboctahedron]"}, "shortest_distances_of_other_pairs_Å": {"Ta–Ta": 3.85}, "lowest_mixture_of_other_formulas": [{"formula": "TaRhIr2", "space_group": "P4/mmm", "share_of_atoms": 0.75, "formation_energy_eV_per_atom": -0.724, "structure_is_from": "Alexandria"}, {"formula": "TaRh3", "space_group": "Pm-3m", "share_of_atoms": 0.25, "formation_energy_eV_per_atom": -0.649, "structure_is_from": "the Materials Project"}], "energy_above_that_mixture_meV_per_atom": 0}, "structure": {"cell": {"a": 3.88, "b": 3.898, "c": 7.731}, "sites": [["Ta", "2q", 0, 0, 0.2493], ["Rh", "1e", 0, 0.5, 0], ["Rh", "2t", 0.5, 0.5, 0.2498], ["Ir", "1b", 0.5, 0, 0], ["Ir", "1d", 0.5, 0, 0.5], ["Ir", "1g", 0, 0.5, 0.5]], "relaxed_in": "r²SCAN", "before_relaxation": {"source": "a calculated one from the Open Quantum Materials Database", "space_group": "Pmmm", "cell": {"a": 3.906, "b": 3.921, "c": 7.794}, "sites": [["Ta", "2q", 0, 0, 0.2494], ["Rh", "1e", 0, 0.5, 0], ["Rh", "2t", 0.5, 0.5, 0.25], ["Ir", "1b", 0.5, 0, 0], ["Ir", "1d", 0.5, 0, 0.5], ["Ir", "1g", 0, 0.5, 0.5]]}}, "notes_on_the_results": {"notes": ["The relaxed crystal is itself among the listed phases, one from OQMD.", "No lower state came from starting with parallel spins."]}, "run_times": {"relaxation_and_ground_state": ["The learned potential PET-MAD, first guess at the structure, which DFT may not use (8 atoms): 10 s on 4 vCPUs (Intel Xeon).", "r²SCAN single point, 5 runs (8 atoms): from 10 s (72 k-points, spin-polarised) to 27 s (800 k-points) on 4 vCPUs (AMD EPYC), summing to 79 s.", "r²SCAN relaxation, 2 runs (8 atoms): 9 s (800 k-points, 4 steps) and 10 s (320 k-points, 5 steps) on 16 vCPUs (AMD EPYC).", "r²SCAN single point with band energies (8 atoms, 392 k-points, bands at 330 k-points): 10 s on 16 vCPUs (AMD EPYC).", "r²SCAN single point with density of states (8 atoms, 160 k-points, 1,280-point k-mesh for the density of states): 24 s on 4 vCPUs (AMD EPYC).", "r²SCAN+SOC single point with density of states (8 atoms, 160 k-points, 1,280-point k-mesh for the density of states): 29 s on 16 vCPUs (AMD EPYC).", "Together these used 23 vCPU-minutes."]}}